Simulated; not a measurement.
{"formula": "Ba(BF4)3", "space_group": "P6_3/m", "property": "surface energy and work function", "of": {"face": "(1 0 -1 0)", "termination": "half a plane of F, with half a plane of F at 0.19 Å and B at 0.88 Å beneath it as cut"}, "method": {"name": "r²SCAN on a slab", "program": "dft", "known_error": "In our r²SCAN tests on four faces of Fe and Ni, work functions were 0.25 to 1.0 eV too low, and Fe's mean surface energy matched measurement; other magnets' are untested."}, "notes": ["The slab was started in the crystal's magnetic order, and no other was tried at the face.", "The surface stress is rough: in our test on one face of a metal, it went from 0.8 to 1.9 N/m with the mesh and the thickness.", "The cut isn't flat, but goes round some atoms.", "The cut breaks 3.3 Ba–F (2.67 Å) bonds per nm², for the two new faces together.", "The slab is bare and stoichiometric. A learned potential (PET-OMat) chose its cut and starting positions, from which r²SCAN relaxed it, with its middle held. A reconstruction may have been missed, and no other thickness was tried.", "The remaining notes are on the crystal's structure and ground state.", "r²SCAN can give a metal moments that are too large, or that the real one lacks, and can choose the wrong order."], "caution": "Some of these results are doubtful; see the notes after them.", "values": {"surface_energy_J_per_m2": 0.071, "work_function_eV": 10.03, "tensile_surface_stress_averaged_over_directions_N_per_m": 0.1, "outer_atoms_move_out_from_slab_middle_A": {"F": -0.04}}, "structure": {"cell": {"a": 9.37, "c": 6.463}, "sites": [["Ba", "2c", "1/3", "2/3", 0.25], ["B", "6h", 0.3957, 0.1012, 0.25], ["F", "6h", 0.0073, 0.4645, 0.25], ["F", "6h", 0.225, 0.0154, 0.25], ["F", "12i", 0.2014, 0.7499, 0.573]], "relaxed_in": "r²SCAN", "starting_structure": "a calculated one from the Alexandria database", "slab": {"atoms": 64, "thickness_A": 16.2, "surface_cell": {"a": 6.46, "b": 9.37, "gamma": 90.0}}}, "ground_state": {"method": "r²SCAN", "program": "dft", "energy_above_hull_meV_per_atom": 65, "magnetic_order": "ferromagnetic", "kind_of_order_is_decided_in_this_method": false}, "notes_on_the_results": {"notes": ["The work function lies outside the usual range, so it may be wrong.", "Relaxing moves F atoms by up to 2.2 Å, so the values are of a face that has rearranged, and may no longer end as it was cut.", "The surface energy is so low that long-range dispersion forces, which r²SCAN lacks, may add much to it.", "The atoms of so soft a crystal can stay where the learned potential left them, with forces under the limit, so the outer atoms' moves are unsure.", "Another cut of this face gives 0.11 J/m², as the mean of its two sides.", "The remaining notes are on the crystal's structure and ground state.", "The magnetic order is undecided, since a rougher run with opposed spins, which are slight within the atomic spheres, ended near or below parallel spins and wasn't followed up.", "The ground state's Fermi level lies less than 0.1 eV below a gap of about 9.3 eV, with 2 holes between them for every 32 atoms. The crystal's carriers and moments are those of holes in its anions' p bands. A functional without exact exchange spreads such holes too far, and so can a hybrid on the same symmetric structure. A real crystal would probably trap them, on single anions or in bonds between two, and not be a magnetic metal."]}, "run_times": {"this_property": ["The learned potential PET-OMat, first guess at the structure, which DFT may not use (32 atoms): 13 s on 4 vCPUs (AMD EPYC).", "The learned potential PET-OMat, screening and relaxations of candidate slabs, 4 runs: from 4.0 min (at most 96 atoms, 1 face) to 13 min (at most 200 atoms, 7 faces) on 16 vCPUs (AMD EPYC), summing to 28 min.", "r²SCAN relaxation in a fixed cell, 5 runs (spin-polarised, cell with vacuum): from 9.4 min (64 atoms, 24 k-points, 22 steps) to 25 min (96 atoms, 16 k-points, 19 steps) on 16 vCPUs (Intel Xeon), summing to 79 min.", "r²SCAN single point, 8 runs (spin-polarised): from 2.2 min (32 atoms, 432 k-points) to 12 min (64 atoms, 54 k-points, cell with vacuum) on 16 vCPUs (Intel Xeon), summing to 46 min.", "Together these used 41 vCPU-hours.", "These runs were for 5 cuts of its faces together."]}}